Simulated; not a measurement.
{"formula": "Cs3UCl8", "space_group": "P6_3mc", "property": "magnetic ground state among collinear orders", "method": {"name": "r²SCAN+U (U = 1 eV on uranium)", "program": "dft", "known_error": "On oxides and halides of Ce and uranium we have tested it on only two measured magnets, which are too few to give its error."}, "notes": ["The moments are spins alone, and a site's is that within a sphere whose radius is about 0.4 of its atom's shortest bond.", "A label such as Cl3 counts that element's sites, in the structure's order.", "The values with spin–orbit coupling rest on a further run, with no atom moved and the spins started along c. All the others leave it out. A small change in an actinide's spin doesn't show that the coupling matters little.", "The moments on uranium are the spins alone, without the orbital moment, which opposes the spin and is usually as large or larger. The real moments on uranium, and their order, may be quite different, or they may vanish.", "In our tests on UO₂, CeO₂ and CeF₃, the gap in r²SCAN+U was about 1 to 3 eV too narrow (against the measured gaps in Chen and Kaltsoyannis, J. Phys. Chem. C 126, 11426, 2022; Lukens et al., Chemical Science, 2023; and Itoh et al., Journal of Luminescence, 2009).", "With spin–orbit coupling a gap in r²SCAN+U is usually too narrow, so it needn't be nearer the real one than the gap without."], "caution": "Some of these results are doubtful; see the notes after them.", "values": {"magnetic_order": "ferromagnetic", "kind_of_order_is_decided_in_this_method": false, "net_moment_μB_per_formula_unit": 1.0, "magnetisation_T": 0.028, "site_moments_μB": {"U": 1.11, "Cl3": -0.04, "Cl4": -0.03}, "with_spin_orbit": {"sizes_of_spin_moments_μB": {"U": 0.99}, "net_spin_moment_μB_per_formula_unit": 0.91}, "without_it_on_the_same_k_points": {"sizes_of_spin_moments_μB": {"U": 1.11}, "net_spin_moment_μB_per_formula_unit": 1.0}}, "structure": {"cell": {"a": 10.355, "c": 8.931}, "sites": [["Cs", "6c", 0.1532, 0.8468, 0], ["U", "2b", "1/3", "2/3", 0.4264], ["Cl", "2a", 0, 0, 0.2512], ["Cl", "2b", "1/3", "2/3", 0.1107], ["Cl", "6c", 0.2205, 0.7795, 0.6068], ["Cl", "6c", 0.4712, 0.5288, 0.3352]], "relaxed_in": "r²SCAN+U (U = 1 eV on uranium)", "starting_structure": "a calculated one from the Alexandria database"}, "ground_state": {"method": "r²SCAN+U", "program": "dft", "energy_above_hull_meV_per_atom": 21}, "notes_on_the_results": {"notes": ["The magnetic order is undecided, since the lowest states are too close to rank with confidence. One of them has opposed spins and no net moment, and the values are for another. The spins lie 7.5 Å or more apart and hardly couple, so they would be paramagnetic at all but the lowest temperatures.", "This is the lowest state found from six collinear starts. The gap depends on the order: in r²SCAN+U and on the same k-points, another state, with opposed spins and no net moment, has a gap that is 0.08 eV wider.", "The electrons with a U may settle in several states, and this is the lowest that a search found in this cell."]}}